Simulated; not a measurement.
{"formula": "Sr2AgSb", "space_group": "Amm2", "property": "orbital make-up of the electronic states", "method": {"name": "r²SCAN+rVV10, with Löwdin's projections of the states", "program": "our DFT code", "known_error": "In our tests on 61 crystals, our DFT code and VASP agreed within 0.05 eV on a centre and 1 point on a share nine times in ten, but another choice of orbitals often changes a share by 10 to 60% of itself, and typically moves a centre by 0.1 eV, or by 0.3 for an early metal's d and 0.7 for a metal's p."}, "notes": ["Our DFT code projects the states on free atoms' orbitals, made orthogonal by Löwdin's method, and our own script averages over energy, so counts and shares are approximate.", "A shell's centre is the mean energy of the middle 80% of its filled states, over all its element's atoms, and its marks are the means around their 10% and 90% points. Its count includes its share of the bonds, so a formally empty shell has one too.", "Energies are from the Fermi level, and states are counted down to −12 eV, or −17 for Sb 5s and Sb 5p. A shell may have gaps between its marks, so its centre is a mean and needn't be a level. Weight in a distant band can pull a mark far out, and the centre too.", "Densities of states are of both spins, and are converged to about 5%, except beside narrow peaks and in dips. Those at the Fermi level are averaged over about 0.1 eV, so beside a steep edge they take in its tail.", "The rest of the states lies in shells that aren't named, such as most elements' outer s, or in no orbital, as between the atoms. Most metals' empty p shells aren't projected on, so their neighbours' counts and shares take in part of that weight.", "The empty d shell of Sr is projected on for the shares, and not for the counts.", "The d shell of Sr is wide enough to take in part of the neighbours' states, so its weight at the Fermi level can be too high.", "These states are calculated without spin–orbit coupling, which would split Sb 5p."], "caution": "The crystal's structure or ground state is in some doubt; see the notes after the results.", "values": {"filled_shells": {"Ag 4d": {"electrons_per_atom": 9.9, "centre_eV": -4.69, "lower_mark_eV": -4.8, "upper_mark_eV": -4.4}, "Sb 5s": {"electrons_per_atom": 1.8, "centre_eV": -8.93, "lower_mark_eV": -9.2, "upper_mark_eV": -6.1}, "Sb 5p": {"electrons_per_atom": 4.8, "centre_eV": -1.81, "lower_mark_eV": -3.8, "upper_mark_eV": -0.6}}, "states_at_the_fermi_level_per_eV_per_atom": 0.13, "mean_states_per_eV_per_atom_in_ranges_from_the_fermi_level": {"−1.5 to 0 eV": 0.59, "−0.3 to 0 eV": 0.21, "0 to 0.3 eV": 0.24, "0 to 1.5 eV": 0.43}, "shares_at_the_fermi_level_percent": {"Sr 4d": 53, "Sb 5p": 18, "Ag 4d": 1, "the rest": 28}, "states_at_the_fermi_level_per_eV_per_atom_of_its_element": {"Sr 4d": 0.13, "Ag 4d": 0.006, "Sb 5s": 0.001, "Sb 5p": 0.093}}, "structure": {"cell": {"a": 4.74, "b": 4.523, "c": 12.088}, "sites": [["Sr", "2a", 0, 0, 0], ["Sr", "2b", 0.5, 0, 0.2782], ["Ag", "2a", 0, 0, 0.7156], ["Sb", "2b", 0.5, 0, 0.5621]], "relaxed_in": "r²SCAN+rVV10", "starting_structure": "a calculated one from the Alexandria database"}, "ground_state": {"method": "r²SCAN+rVV10", "program": "our DFT code", "energy_above_hull_meV_per_atom": 101, "magnetic_order": "none"}, "notes_on_the_results": {"notes": ["Within 1.5 eV of the Fermi level the density of states, per eV and atom and averaged over about 0.1 eV, is highest (1.10) at −0.55 eV. It stays above half of that from −0.83 to −0.33 eV. Within 1.5 eV of the Fermi level it is lowest (0.11) at −0.05 eV.", "The remaining notes are on the crystal's structure and ground state.", "Another structure of this formula, one built by analogy with a form of Sr₂AuSb, in space group Fm-3m, lies 16 meV per atom below the crystal.", "The ground state's bands, in r²SCAN+rVV10, touch or overlap only slightly, and that functional can close a real gap."]}, "run_times": {"this_property": ["Our DFT code, r²SCAN+rVV10 single point with density of states, 2 runs (4 atoms, 648 k-points, 3,584-point k-mesh for the density of states): 45 to 92 s each on 16 vCPUs (Intel Xeon).", "Of these, the runs added for the analysis of the shells (methods run: r²SCAN+rVV10) used 25 vCPU-minutes.", "Of these, the runs added for the analysis of the Fermi level (methods run: r²SCAN+rVV10) used 12 vCPU-minutes.", "A calculation may also rest on runs that weren't added for it."]}}